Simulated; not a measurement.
{"formula": "Rb2NbF6", "space_group": "P-3m1", "property": "relaxed structure and formation energy", "method": {"name": "r²SCAN", "program": "dft", "known_error": "On oxides and halides in our tests, it missed measured formation enthalpies by 0.07 eV per atom and volumes by 1% on average. Its competing phases and elements may have used one too. Put on one zero, their energies agreed within 0.13 meV per atom in nine of ten, but about one magnetic run in fifty ended in another state."}, "notes": ["The hull is built from a list of measured and predicted phases of these elements, in the same method. Most of those were relaxed by a learned potential and then loosely by DFT, which in a few left the potential's cell as it was.", "In our tests the cohesive energies of 22 transition metals missed by 0.4 eV per atom on average, and a compound carries its elements' errors in proportion.", "The formation energy is relative to bcc Rb, bcc Nb and F₂ molecules.", "Its gap is called direct or indirect in the zone of the magnetic cell, which is twice as large as the crystal's primitive cell and folds its bands.", "r²SCAN can choose the wrong magnetic order, or give one to a crystal that really has none."], "caution": "Some of these results are doubtful; see the notes after them.", "values": {"formation_energy_eV_per_atom": -3.268, "energy_above_hull_meV_per_atom": 0, "cohesive_energy_eV_per_atom": 4.73, "band_gap_eV": 0.89, "gap_is_direct": false, "least_direct_gap_eV": 0.93, "density_g_per_cm3": 4.15, "volume_Å3_per_atom": 16.79, "magnetic_order": "antiferromagnetic", "kind_of_order_is_decided_in_this_method": true, "net_moment_μB_per_formula_unit": 0.0, "dimensions_of_bonding": 3, "is_polar": false, "nearest_neighbours_Å": {"Nb–F": 1.99, "Rb–F": 2.89}, "neighbours": {"Rb": "12 F (3 at 2.89, 3 at 3.01 and 6 at 3.10 Å) [RbF₁₂ anticuboctahedron]", "Nb": "6 F at 1.99 Å [NbF₆ octahedron, angles 84 to 96°]", "F": "1 Nb at 1.99 Å and 4 Rb (1 at 2.89, 1 at 3.01 and 2 at 3.10 Å)"}, "shortest_distances_of_other_pairs_Å": {"Rb–Nb": 3.81}, "lowest_mixture_of_other_formulas": [{"formula": "Rb3NbF8", "space_group": "P6_3mc", "share_of_atoms": 0.533, "formation_energy_eV_per_atom": -3.307, "structure_is_by_analogy": true}, {"formula": "Rb2NbF7", "space_group": "P2_1/c", "share_of_atoms": 0.444, "formation_energy_eV_per_atom": -3.376, "structure_is_by_analogy": true}, {"formula": "Nb", "share_of_atoms": 0.022}], "energy_above_that_mixture_meV_per_atom": -4}, "measured": ["Measured at 293 K: a = 6.071 Å and c = 4.801 Å (Chassaing et al., European Journal of Solid State and Inorganic Chemistry 28, 441, 1991; COD 4030277). The relaxed volume is 1.4% smaller. In the measured cell, the relaxed fractional coordinates put every atom within 0.17 Å of its measured place.", "Measured: volume 17.03 Å³/atom (293 K, diffraction)."], "structure": {"cell": {"a": 6.148, "c": 4.616}, "sites": [["Rb", "2d", "1/3", "2/3", 0.297], ["Nb", "1a", 0, 0, 0], ["F", "6i", 0.1605, 0.8395, 0.7807]], "relaxed_in": "r²SCAN", "before_relaxation": {"source": "a measured one from the Crystallography Open Database", "space_group": "P-3m1", "cell": {"a": 6.071, "c": 4.801}, "sites": [["Rb", "2d", "1/3", "2/3", 0.331], ["Nb", "1a", 0, 0, 0], ["F", "6i", 0.156, 0.844, 0.798]]}}, "notes_on_the_results": {"notes": ["DFT reaches this structure both by itself and after a learned potential has taken the relaxation's first steps. No distortion of lower symmetry was looked for, except any that an order of spins or orbitals brings, so the crystal may be unstable against one.", "Learned potentials relaxed some other structures of this formula and put them higher, and DFT didn't calculate them, so one may still be lower. The nearest are in space groups P4_2/mnm and Fm-3m, and are estimated to lie about 55 and 60 meV per atom higher.", "The relaxed crystal is itself among the listed phases, one from the Materials Project, and the Materials Project or the COD lists a sample in its space group.", "Without a U, the gap in r²SCAN of a compound with moments on an open d shell can be several times too narrow."]}, "run_times": {"relaxation_and_ground_state": ["r²SCAN single point, 10 runs: from 3 s (9 atoms, 96 k-points, light settings) to 12 s (18 atoms, 48 k-points, spin-polarised, light settings) on 4 vCPUs (AMD EPYC), summing to 81 s.", "r²SCAN single point (18 atoms, 144 k-points, spin-polarised): 8 s on 16 vCPUs (AMD EPYC).", "r²SCAN relaxation (9 atoms, 150 k-points, spin-polarised, 5 steps): 6 s on 16 vCPUs (AMD EPYC).", "r²SCAN relaxation (9 atoms, 80 k-points, spin-polarised, 5 steps): 10 s on 4 vCPUs (AMD EPYC).", "r²SCAN single point with band energies, 2 runs (18 atoms, 144 k-points, spin-polarised): 15 s (bands at 41 k-points) and 20 s (bands at 69 k-points) on 16 vCPUs (AMD EPYC).", "Together these used 19 vCPU-minutes."]}}